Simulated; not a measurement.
{"formula": "C18H10F12I2N2", "space_group": "P-1", "property": "band gap under pressure", "method": {"name": "r²SCAN+rVV10, from cells of slightly less and more volume with the shape and atoms relaxed, at 0 K", "program": "dft", "known_error": "In our tests of r²SCAN on nine mostly stiff crystals without moments, the gap's dE/d ln V was on average 1.0 eV from the measured one and its dE/dP 7 meV per GPa, though a soft crystal's error per GPa can be many times that."}, "notes": ["Its molecules, chains or layers are only weakly bound to one another, so the modulus, and any slope per GPa, is rough.", "The slopes leave out spin–orbit coupling, which can change them.", "The remaining notes are on the crystal's structure and ground state.", "In a crystal of molecules, the gap in r²SCAN+rVV10 was typically 35 to 45% narrower than by G₀W₀ in our tests."], "values": {"gap_slope_with_pressure_meV_per_GPa": -94.3, "gap_slope_with_log_volume_eV": 1.1, "least_direct_gap_slope_with_log_volume_eV": 1.1, "hydrostatic_bulk_modulus_GPa": 11.7}, "structure": {"cell": {"a": 5.016, "b": 8.585, "c": 11.926, "alpha": 90.11, "beta": 96.96, "gamma": 90.35}, "sites": [["C", "2i", 0.0006, 0.1931, 0.2019], ["C", "2i", 0.0642, 0.2536, 0.9835], ["C", "2i", 0.1239, 0.6705, 0.9605], ["C", "2i", 0.19, 0.1093, 0.1523], ["C", "2i", 0.2274, 0.1395, 0.0398], ["C", "2i", 0.3628, 0.6734, 0.3573], ["C", "2i", 0.4122, 0.9271, 0.481], ["C", "2i", 0.4212, 0.0591, 0.9796], ["C", "2i", 0.449, 0.1949, 0.5901], ["H", "2i", -0.0271, 0.1746, 0.2897], ["H", "2i", 0.0835, 0.2825, 0.8965], ["H", "2i", 0.2542, 0.583, 0.0035], ["H", "2i", 0.3086, 0.0234, 0.2018], ["H", "2i", 0.4335, 0.1012, 0.8945], ["N", "2i", 0.1551, 0.6987, 0.8529], ["I", "2i", 0.4254, 0.4963, 0.7368], ["F", "2i", 0.1657, 0.7406, 0.2859], ["F", "2i", 0.1859, 0.978, 0.4196], ["F", "2i", 0.2479, 0.6022, 0.4397], ["F", "2i", 0.2452, 0.2586, 0.5224], ["F", "2i", 0.3471, 0.8537, 0.5736], ["F", "2i", 0.3492, 0.12, 0.676]], "relaxed_in": "r²SCAN+rVV10", "starting_structure": "a measured one from the Crystallography Open Database"}, "ground_state": {"method": "r²SCAN+rVV10", "program": "dft", "energy_above_hull_meV_per_atom": 317, "band_gap_eV": 2.84, "band_gap_with_spin_orbit_eV": 2.83, "magnetic_order": "none"}, "notes_on_the_results": {"notes": ["With 2% less and more volume (steps of 0.02 in ln V), and the shape and atoms relaxed, the pressure changes by +0.26 and −0.21 GPa, which is a bulk modulus of 11.7 GPa. Each 1% of volume changes a by 0.43%, b by 0.37% and c by 0.19%, and the angles too.", "The r²SCAN+rVV10 gap changes by −23 meV when squeezed and by +21 meV when stretched, so dE/d ln V is 1.10 eV and dE/dP is −94.3 meV per GPa.", "The gap stays direct, so the least direct gap has nearly the same slope.", "The remaining notes are on the crystal's structure and ground state.", "Its volume ends 9% smaller than in the measured structure from which it began. The calculation leaves out thermal and zero-point expansion."]}, "run_times": {"this_property": ["r²SCAN+rVV10 relaxation in a fixed cell, 11 runs (44 atoms, 96 k-points): from 33 s (1 step) to 3.1 min (8 steps) on 16 vCPUs (Intel Xeon), summing to 21 min.", "r²SCAN+rVV10 single point with band energies, 3 runs (44 atoms, 20 k-points): from 14 s (bands at 34 k-points) to 24 s (bands at 36 k-points) on 16 vCPUs (Intel Xeon), summing to 55 s.", "Together these used 5.7 vCPU-hours."]}}